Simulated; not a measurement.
{"formula": "K2Au3", "space_group": "Immm", "property": "relaxed structure and formation energy", "method": {"name": "r²SCAN", "program": "our DFT code", "known_error": "On alloys and other crystals with few anions or none in our tests, it missed measured formation enthalpies by 0.05 eV per atom and volumes by 1.5% on average. Its competing phases and elements may have used one too. Put on one zero, their energies agreed within 0.13 meV per atom in nine of ten, but about one magnetic run in fifty ended in another state."}, "notes": ["A learned potential took the relaxation's first steps, and DFT finished it. No distortion of lower symmetry was looked for, except any that an order of spins or orbitals brings, so the crystal may be unstable against one.", "The values with spin–orbit coupling rest on a further run, with no atom moved. All the others leave it out. In our tests on six compounds, our DFT code and VASP differed by 0.01 eV per atom on average in the coupling's effect on the formation energy.", "The hull is built from a list of measured and predicted phases of these elements, in the same method. Most of those were relaxed by a learned potential and then loosely by DFT, which in a few left the potential's cell as it was.", "In our tests the cohesive energies of 22 transition metals missed by 0.4 eV per atom on average, and a compound carries its elements' errors in proportion.", "The states at the Fermi level are averaged over about 0.1 eV.", "A label such as Au1 counts that element's sites, in the structure's order.", "The formation energy is relative to bcc K and fcc Au."], "structure": {"cell": {"a": 4.894, "b": 5.507, "c": 10.011}, "sites": [["K", "4i", 0, 0, 0.3047], ["Au", "2b", 0, 0.5, 0.5], ["Au", "4g", 0, 0.2541, 0]], "relaxed_in": "r²SCAN", "before_relaxation": {"source": "a measured one from the Crystallography Open Database", "space_group": "Immm", "cell": {"a": 4.875, "b": 5.545, "c": 10.004}, "sites": [["K", "4i", 0, 0, 0.303], ["Au", "2b", 0, 0.5, 0.5], ["Au", "4g", 0, 0.2536, 0]]}}, "values": {"formation_energy_eV_per_atom": -0.37, "energy_above_hull_meV_per_atom": 0, "cohesive_energy_eV_per_atom": 2.76, "band_gap_eV": 0.0, "states_at_fermi_level_per_eV_per_atom": 0.2, "unenhanced_sommerfeld_coefficient_mJ_per_K2_per_mol_of_atoms": 0.48, "density_g_per_cm3": 8.24, "volume_Å3_per_atom": 26.98, "magnetic_order": "none", "formation_energy_with_spin_orbit_eV_per_atom": -0.354, "band_gap_with_spin_orbit_eV": 0.0, "states_at_fermi_level_with_spin_orbit_per_eV_per_atom": 0.21, "dimensions_of_bonding": 3, "is_polar": false, "nearest_neighbours_Å": {"Au–Au": 2.71, "K–Au": 3.36}, "neighbours": {"K": "10 Au (8 at 3.36 to 3.41 and 2 at 3.91 Å) and 5 K (4 at 3.84 and 1 at 3.91 Å)", "Au1": "4 Au at 2.82 Å and 8 K (4 at 3.38 and 4 at 3.91 Å) [distorted icosahedron]", "Au2": "4 Au (1 at 2.71, 1 at 2.80 and 2 at 2.82 Å) and 6 K (2 at 3.36 and 4 at 3.41 Å)"}, "lowest_mixture_of_other_formulas": [{"formula": "K3Au4", "space_group": "Cmcm", "share_of_atoms": 0.7, "formation_energy_eV_per_atom": -0.338, "structure_is_from": "Alexandria"}, {"formula": "KAu2", "space_group": "P6_3/mmc", "share_of_atoms": 0.3, "formation_energy_eV_per_atom": -0.335, "structure_is_from": "the Materials Project"}], "energy_above_that_mixture_meV_per_atom": -32}, "measured": ["Measured at an unlisted temperature: a = 4.875 Å, b = 5.545 Å and c = 10.004 Å (Zeitschrift für Naturforschung B 44, 237, 1989; COD 7209415). The relaxed volume is 0.2% smaller. In the measured cell, the relaxed fractional coordinates put every atom within 0.02 Å of its measured place.", "Measured: volume 27.04 Å³/atom (diffraction)."], "notes_on_the_results": {"notes": ["Another structure of this formula, one from Alexandria in space group Cmce, lies 9 meV per atom above the crystal.", "The relaxed crystal is itself among the listed phases, one from the Materials Project, and the Materials Project or the COD lists a sample in its space group.", "No lower state came from starting with parallel spins."]}, "run_times": {"relaxation_and_ground_state": ["Our DFT code, r²SCAN single point, 5 runs (5 atoms): from 7 s (240 k-points, light settings) to 17 s (240 k-points, spin-polarised, light settings) on 4 vCPUs, summing to 59 s.", "Our DFT code, r²SCAN relaxation (5 atoms, 300 k-points, 4 steps): 18 s on 4 vCPUs (Intel Xeon).", "Our DFT code, r²SCAN relaxation (5 atoms, 720 k-points, 4 steps): 12 s on 16 vCPUs (AMD EPYC).", "Our DFT code, r²SCAN single point with band energies (5 atoms, 320 k-points, bands at 270 k-points): 35 s on 4 vCPUs (AMD EPYC).", "Our DFT code, r²SCAN single point with density of states (5 atoms, 128 k-points, 1,024-point k-mesh for the density of states): 18 s on 4 vCPUs (AMD EPYC).", "Our DFT code, r²SCAN+SOC single point with density of states (5 atoms, 128 k-points, 1,024-point k-mesh for the density of states): 21 s on 16 vCPUs (AMD EPYC).", "Together these used 17 vCPU-minutes."]}}